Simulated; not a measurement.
{"fragment": "CH3CHCH2", "formula": "C3H6", "face": "β-Mo₂N(001)", "about": "Part of a network of reactions for the thermal atomic layer deposition of Mo2N on itself. The slab was cut from the crystal at rev-vdW-DF2's lattice (a = 4.244, c = 7.987 Å), and is 10.3 Å thick, with its lowest 67% of atoms held and Mo and N outermost. In rev-vdW-DF2 it had the lowest surface energy of 12 endings with the film's own formula, of 8 low-index faces that aren't polar, each in its smallest cell. In rev-vdW-DF2's tests of this slab with Cl, CO and an adatom, a finer k-mesh than the energies' moved an energy of adsorption by up to 0.03 eV (1.3%), a wider cell (where the site was the same) by 0.01 eV (0.4%), and more held layers by 0.01 eV (0.6%), where the percentages are of those energies' mean size. In rev-vdW-DF2 3.5% of the bulk crystal's phonon modes are imaginary, down to 125i cm⁻¹, so it may distort, though this slab didn't. By that functional's static energies this ending would take up more N wherever the film is stable, so a lone fragment here binds to a face that would probably be partly covered. Vibrations are taken on a rigid slab, so by the reduced mass the stretch of a bond to one of its N, other than H's, can be a quarter or more too low. The film is taken to be this form of the crystal, though it may grow in another, or be amorphous.", "method": "Plane-wave PAW DFT. rev-vdW-DF2 made the structures and vibrations, from starts that learned potentials proposed, and r²SCAN+rVV10, optB88-vdW and RPBE are single points on those structures. optB88-vdW is close kin to rev-vdW-DF2, so their agreement shows little, and RPBE has no dispersion, so it binds large fragments too weakly. A star marks what is adsorbed. Each fragment is alone in its cell on a clean face, where a film that grows is crowded and rough. Energies are electronic, with no zero-point energy unless they say so. The slab is Mo72N36, with its lowest 72 atoms held, in a cell of 1.08 nm² by 27.5 Å, with a dipole correction. Its k-mesh is 2×2 shifted for structures and 3×3 shifted for energies, which are extrapolated from a Gaussian smearing of 0.2 eV. Each energy had a search for lower electronic states. rev-vdW-DF2's also tested for a magnet, and the other methods have spin only where it found one. Free molecules and solids were relaxed in rev-vdW-DF2 too, in cells and meshes of their own, and each method has one cutoff for them and the slab. Atoms count as bonded within 1.22 times the sum of their covalent radii plus 0.1 Å, and hollows of different stacking aren't told apart. Wavenumbers are with the slab held still, so by the reduced mass the stretch of a bond to one of its atoms is too low, by up to about half where that atom is much the lighter.", "search": "The learned potential PET-MAD relaxed 112 starts, which were made by docking it at random sites. It then tried 64 changes to the lowest. Another learned potential relaxed 144 more starts. DFT relaxed 5 of the proposed structures.", "known_errors": ["Against 9 binding energies of H, O and small molecules on Ru, Rh and Ir, derived from measurements, the mean absolute error was 0.33 eV (29% of the mean size) in rev-vdW-DF2, 0.49 (43%) in r²SCAN+rVV10, 0.33 (29%) in optB88-vdW and 0.29 (25%) in RPBE. In rev-vdW-DF2, all of them were too strong. RPBE's error is mostly that of NH₃ and two alkanes, which it binds too weakly or not at all. In rev-vdW-DF2, 7 differences between them of over 0.2 eV (0.61 on average) were 25% off, and 100% had the right sign. So rev-vdW-DF2 missed our pass mark (0.2 eV and 25%, with differences under 50% off and 85% right in sign). Trends between faces are barely tested. No measured case had a halogen, a precursor or a large ligand, or was on Mo or a compound.", "A random 75 early fragments were searched again, about three times as hard and from another seed. In rev-vdW-DF2 that found a state over 0.1 eV lower (3% of a mean formation energy) in 6 of them, by at most 0.8 eV. The larger ones among them had had about 50 to 65 starts on PET-MAD, where later ones have 112."], "adsorption_energy_eV": {"reaction": "CH3CHCH2(g) → CH3CHCH2*", "rev-vdW-DF2": -1.52, "r²SCAN+rVV10": -1.72, "optB88-vdW": -1.4, "RPBE": -0.19, "range": "1.53 eV, 127% of their mean size (0.32 eV without RPBE)", "signs": "agree"}, "formation_energy_eV": {"reaction": "3 CH4(g) → CH3CHCH2* + 3 H2(g)", "rev-vdW-DF2": 1.31, "r²SCAN+rVV10": 1.45, "optB88-vdW": 1.4, "RPBE": 2.85, "range": "1.54 eV, 88% of their mean size (0.14 eV without RPBE)", "signs": "agree"}, "desorption": {"about": "Whole, by detailed balance with an ideal gas, assuming that every collision sticks with no barrier, on 15 sites a nm². It may react sooner. The adsorbate's atoms vibrate harmonically on a rigid slab, with imaginary modes and those under 50 cm⁻¹ raised to that, which understates the entropy of what is loosely bound.", "°C": [200, 300, 400], "rev-vdW-DF2_zero_point_change_on_adsorbing_eV": -0.06, "free_energy_of_adsorption_at_10_Pa_eV": {"rev-vdW-DF2": [-0.22, 0.07, 0.35], "r²SCAN+rVV10": [-0.42, -0.13, 0.15], "optB88-vdW": [-0.1, 0.19, 0.47]}, "log10_rate_constant_per_s": {"rev-vdW-DF2": [1.8, 4.7, 6.6], "r²SCAN+rVV10": [-0.3, 2.9, 5.2], "optB88-vdW": [3.1, 5.7, 7.6], "range": [3.4, 2.8, 2.4]}, "unbound_at_this_structure_or_too_weakly_bound_for_a_rate_in": ["RPBE"]}, "in_rev-vdW-DF2": {"bonded": "C to 2 Mo (×2); H to 1 Mo (×3); C to 1 Mo", "bonds_to_the_slab_Å": {"C1–Mo(s)": [2.26, 2.44], "H3–Mo(s)": [2.1], "C4–Mo(s)": [2.24, 2.43], "H5–Mo(s)": [2.07], "C6–Mo(s)": [2.48], "H7–Mo(s)": [2.01]}, "own_bonds_Å": {"C1–H2": 1.11, "C1–H3": 1.15, "C1–C4": 1.49, "C4–H5": 1.15, "C4–C6": 1.52, "C6–H7": 1.17, "C6–H8": 1.1, "C6–H9": 1.1}, "bader_charge_e": -0.72, "bader_charges_e": {"C1": -0.34, "H2": 0.02, "H3": -0.06, "C4": -0.27, "H5": -0.05, "C6": -0.05, "H7": -0.06, "H8": 0.04, "H9": 0.04}, "work_function_eV": {"clean": 4.15, "with_it": 3.66}, "d_band_centre_of_the_bonded_atoms_when_clean_eV": -0.3, "largest_move_of_a_slab_atom_Å": 0.13, "wavenumbers_cm-1": "142 209 248 304 307 321 394 420 524 848 931 947 1017 1076 1094 1182 1252 1332 1383 1391 1551 2280 2429 2476 2844 2961 3032", "poses_and_their_eV_above_it_on_the_structures_mesh": [["C to 2 Mo (×2); H to 1 Mo (×3); C to 1 Mo", 0.0], ["C to 2 Mo (×2); H to 1 Mo (×3); C to 1 Mo", 0.05], ["C to 2 Mo; H to 1 Mo; C to 1 Mo", 0.1], ["C to 2 Mo; C to 1 Mo", 0.13], ["C to 2 Mo (×2); H to 1 Mo (×2)", 0.18]], "structure_Å": "C1 0.00 0.00 1.46; H2 0.43 -0.64 2.26; H3 0.50 1.00 1.70; C4 -1.48 0.13 1.44; H5 -1.99 -0.87 1.68; C6 -2.19 1.19 2.27; H7 -2.72 2.04 1.67; H8 -3.02 0.79 2.86; H9 -1.48 1.74 2.90; Mo(s) 0.72 1.50 -0.32; Mo(s) 0.71 -1.33 -0.23; Mo(s) -2.22 -1.37 -0.32; Mo(s) -2.22 1.48 -0.19"}, "run_times": ["a search for a fragment's poses with the learned potential PET-MAD (117 atoms): 771 s on 16 vCPUs (AMD EPYC).", "relaxations with a learned potential, and not DFT (117 atoms): 19 s on one shared H100.", "rev-vdW-DF2 relaxation of a slab, 6 runs (108 to 117 atoms): 56 to 346 s each on 16 vCPUs (AMD EPYC, Intel Xeon).", "rev-vdW-DF2 single point on a slab, with a search for lower electronic states, 3 runs (108 to 117 atoms): 31 to 1,487 s each on 16 vCPUs (AMD EPYC, Intel Xeon).", "r²SCAN+rVV10 single point on a slab, with a search for lower electronic states, 2 runs (108 to 117 atoms): 227 to 252 s each on 16 vCPUs (AMD EPYC).", "optB88-vdW single point on a slab, with a search for lower electronic states, 2 runs (108 to 117 atoms): 95 to 153 s each on 16 vCPUs (Intel Xeon).", "RPBE single point on a slab, with a search for lower electronic states, 2 runs (108 to 117 atoms): 65 to 122 s each on 16 vCPUs (AMD EPYC, Intel Xeon).", "rev-vdW-DF2 force constants of an adsorbate by finite differences in the DFT code, 2 runs (117 atoms): 643 to 1,018 s each on 16 vCPUs (AMD EPYC, Intel Xeon)."]}